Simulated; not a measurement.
{"formula": "WCo10B3", "space_group": "Fm-3m", "property": "Bader charges", "method": {"name": "r²SCAN, with Bader's analysis of the density", "program": "our DFT code", "known_error": "In our tests on over 100 crystals, our DFT code's and VASP's mean charges of an element differed by 0.01 e in the median, and by about 0.3 e at most, in perchlorates, where our DFT code's match a calculation with all the electrons."}, "notes": ["Sites are numbered by element in the order of the structure's list, and are given only where an element's atoms differ by 0.05 e or more.", "A Bader charge is not an oxidation state: in a salt it's usually smaller, and in an alloy it also counts how the atoms share the space.", "Our own script averages the atoms' charges, and gives any maximum of the density on a bond between two like atoms of a non-metal or metalloid to those atoms.", "Electrons between the atoms, as in an electride, count as an atom's unless the density has a maximum there.", "The values leave out spin–orbit coupling.", "The remaining notes are on the crystal's structure and ground state.", "r²SCAN puts the magnetic metals Cr, Fe and Co too low in energy beside many of their compounds, so one that has been made can seem unstable, most of all where that element is among its competing phases.", "r²SCAN can give a metal moments that are too large, or that the real one lacks, and can choose the wrong order."], "values": {"mean_charges_e": {"W": 0.83, "Co": 0.06, "B": -0.46}, "charges_of_unlike_sites_e": {"Co1": -0.05, "Co2": 0.12}, "mean_basin_volumes_Å3": {"W": 13.9, "Co": 10.3, "B": 7.4}}, "structure": {"cell": {"a": 10.36}, "sites": [["W", "8c", 0.25, 0.25, 0.25], ["Co", "32f", 0.3823, 0.3823, 0.3823], ["Co", "48h", 0, 0.1707, 0.1707], ["B", "24e", 0.2741, 0, 0]], "relaxed_in": "r²SCAN", "starting_structure": "a calculated one from the Alexandria database"}, "ground_state": {"method": "r²SCAN", "program": "our DFT code", "energy_above_hull_meV_per_atom": 57, "magnetic_order": "ferromagnetic"}, "run_times": {"this_property": ["Our DFT code, r²SCAN single point with Bader charges (28 atoms, 7×7×7 k-mesh, spin-polarised): 66 s on 16 vCPUs (Intel Xeon)."]}}